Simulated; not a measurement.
{"formula": "Ba3SrZn2W2O12", "space_group": "R3m", "property": "relaxed structure and formation energy", "method": {"name": "r²SCAN", "program": "dft", "known_error": "On oxides and halides in our tests, it missed measured formation enthalpies by 0.07 eV per atom and volumes by 1% on average. Its competing phases and elements may have used any of our builds. Put on one zero, their energies agreed within 0.13 meV per atom in nine of ten, but about one magnetic run in fifty ended in another state."}, "notes": ["A learned potential took the relaxation's first steps, and DFT finished it. No distortion of lower symmetry was looked for, except any that an order of spins or orbitals brings, so the crystal may be unstable against one.", "The values with spin–orbit coupling rest on a further run, with no atom moved. All the others leave it out.", "The hull is built from a list of measured and predicted phases of these elements, in the same method. Most of those were relaxed by a learned potential and then loosely by DFT, which in a few left the potential's cell as it was.", "In our tests the cohesive energies of 22 transition metals missed by 0.4 eV per atom on average, and a compound carries its elements' errors in proportion.", "A label such as Ba1 counts that element's sites, in the structure's order.", "Our list of phases has no other structure of this formula, so none was compared.", "The relaxed crystal is itself among the listed phases, one from the Materials Project.", "In a wide-gap oxide of Ti, V, Nb, Ta, Mo or W, the gap in r²SCAN is typically 0 to 15% below the measured edge of absorption, by our tests."], "caution": "Some of these results are doubtful; see the notes after them.", "values": {"formation_energy_eV_per_atom": -2.699, "energy_above_hull_meV_per_atom": 6, "cohesive_energy_eV_per_atom": 5.74, "band_gap_eV": 3.4, "density_g_per_cm3": 7.49, "volume_Å3_per_atom": 13.2, "magnetic_order": "none", "formation_energy_with_spin_orbit_eV_per_atom": -2.694, "band_gap_with_spin_orbit_eV": 3.31, "dimensions_of_bonding": 3, "is_polar": true, "nearest_neighbours_Å": {"W–O": 1.92, "Zn–O": 2.1, "Sr–O": 2.83, "Ba–O": 2.84}, "neighbours": {"Ba1, Ba2 and Ba3": "12 O at 2.84 to 2.89 Å [BaO₁₂ cuboctahedron]", "Sr": "12 O (6 at 2.83 and 6 at 2.86 Å) [SrO₁₂ cuboctahedron]", "Zn1 and Zn2": "6 O at 2.10 to 2.13 Å [ZnO₆ octahedron]", "W1 and W2": "6 O at 1.92 to 1.93 Å [WO₆ octahedron]", "O1 and O2": "1 W at 1.92 to 1.93 Å, 1 Zn at 2.11 to 2.12 Å (W–O–Zn 179°), 1 Sr at 2.83 Å and 3 Ba at 2.86 to 2.89 Å", "O3": "1 W at 1.92 Å, 1 Zn at 2.10 Å (W–O–Zn 180°), 2 Ba at 2.84 and 2.86 Å and 2 Sr at 2.86 Å", "O4": "1 W at 1.93 Å, 1 Zn at 2.13 Å (W–O–Zn 180°) and 4 Ba (1 at 2.85, 2 at 2.86 and 1 at 2.87 Å)"}, "shortest_distances_of_other_pairs_Å": {"Ba–W": 3.47, "Sr–W": 3.47, "Ba–Zn": 3.49, "Sr–Zn": 3.49}, "lowest_mixture_of_other_formulas": [{"formula": "Ba2ZnWO6", "space_group": "Fm-3m", "share_of_atoms": 0.75, "formation_energy_eV_per_atom": -2.705, "structure_is_from": "the Materials Project"}, {"formula": "Sr2ZnWO6", "space_group": "P2_1/c", "share_of_atoms": 0.25, "formation_energy_eV_per_atom": -2.708, "structure_is_from": "the Materials Project"}], "energy_above_that_mixture_meV_per_atom": 6}, "structure": {"cell": {"a": 5.716, "c": 27.984}, "sites": [["Ba", "3a", 0, 0, 0], ["Ba", "3a", 0, 0, 0.2499], ["Ba", "3a", 0, 0, 0.4997], ["Sr", "3a", 0, 0, 0.7498], ["Zn", "3a", 0, 0, 0.1246], ["Zn", "3a", 0, 0, 0.6251], ["W", "3a", 0, 0, 0.3756], ["W", "3a", 0, 0, 0.8739], ["O", "9b", 0.1576, 0.8424, 0.8339], ["O", "9b", 0.1599, 0.8401, 0.3362], ["O", "9b", 0.1745, 0.8255, 0.0816], ["O", "9b", 0.1748, 0.8252, 0.5806]], "relaxed_in": "r²SCAN", "before_relaxation": {"source": "a calculated one from the Materials Project", "space_group": "R3m", "cell": {"a": 5.811, "c": 28.456}, "sites": [["Ba", "3a", 0, 0, 0], ["Ba", "3a", 0, 0, 0.2498], ["Ba", "3a", 0, 0, 0.4996], ["Sr", "3a", 0, 0, 0.7498], ["Zn", "3a", 0, 0, 0.1247], ["Zn", "3a", 0, 0, 0.625], ["W", "3a", 0, 0, 0.3752], ["W", "3a", 0, 0, 0.8744], ["O", "9b", 0.1584, 0.8416, 0.8344], ["O", "9b", 0.16, 0.84, 0.3357], ["O", "9b", 0.1739, 0.8261, 0.0814], ["O", "9b", 0.1744, 0.8256, 0.5811]]}}, "notes_on_the_results": {"notes": ["Through their 12 O, Ba1 and Ba3 each share faces with 3 Ba, 3 Sr, 4 Zn and 4 W, and corners with 12 Ba. Through its 12 O, Ba2 shares faces with 6 Ba, 4 Zn and 4 W, and corners with 6 Ba and 6 Sr. Through its 12 O, Sr shares faces with 6 Ba, 4 Zn and 4 W, and corners with 6 Ba and 6 Sr. Through its 6 O, Zn1 shares faces with 5 Ba and 3 Sr, and corners with 6 W. Through its 6 O, Zn2 shares faces with 7 Ba and 1 Sr, and corners with 6 W. Through its 6 O, W1 shares faces with 5 Ba and 3 Sr, and corners with 6 Zn. Through its 6 O, W2 shares faces with 7 Ba and 1 Sr, and corners with 6 Zn.", "The formation energy is relative to bcc Ba, fcc Sr (ferromagnetic in r²SCAN, unlike the real metal; the moments lower that metal by about 8 meV per Sr atom), hcp Zn, bcc W and O₂ molecules.", "No moments survive from a start with parallel spins.", "Whether the band gap is direct is left open, since the calculated cell is nearly 2 copies of a smaller one, whose bands it folds together."]}, "run_times": {"relaxation_and_ground_state": ["r²SCAN single point, 3 runs (20 atoms): from 11 s (36 k-points) to 31 s (196 k-points) on 4 vCPUs (AMD EPYC), summing to 60 s.", "r²SCAN relaxation (20 atoms, 32 k-points, 5 steps): 16 s on 4 vCPUs (AMD EPYC).", "r²SCAN single point with band energies, 2 runs (20 atoms, 32 k-points): 12 s (bands at 41 k-points) and 14 s (bands at 47 k-points) on 16 vCPUs (AMD EPYC).", "r²SCAN single point with band energies (20 atoms, 32 k-points, bands at 26 k-points): 21 s on 4 vCPUs (AMD EPYC).", "r²SCAN+SOC single point with band energies (20 atoms, 36 k-points, bands at 10 k-points): 20 s on 16 vCPUs (AMD EPYC).", "Together these used 19 vCPU-minutes."]}}